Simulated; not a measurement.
{"formula": "Zr2Ru", "space_group": "P4/mmm", "property": "Bader charges", "method": {"name": "r²SCAN, with Bader's analysis of the density", "program": "our DFT code", "known_error": "In our tests on over 100 crystals, our DFT code's and VASP's mean charges of an element differed by 0.01 e in the median, and by about 0.3 e at most, in perchlorates, where our DFT code's match a calculation with all the electrons."}, "notes": ["Sites are numbered by element in the order of the structure's list, and are given only where an element's atoms differ by 0.05 e or more.", "A Bader charge is not an oxidation state: in a salt it's usually smaller, and in an alloy it also counts how the atoms share the space.", "Our own script averages the atoms' charges, and gives any maximum of the density on a bond between two like atoms of a non-metal or metalloid to those atoms.", "Electrons between the atoms, as in an electride, count as an atom's unless the density has a maximum there."], "values": {"mean_charges_e": {"Zr": 0.82, "Ru": -1.65}, "charges_of_unlike_sites_e": {"Zr1": 1.55, "Zr2": -0.05, "Zr3": 0.9}, "mean_basin_volumes_Å3": {"Zr": 17.5, "Ru": 22.5}}, "structure": {"cell": {"a": 3.272, "c": 10.726}, "sites": [["Zr", "1a", 0, 0, 0], ["Zr", "1d", 0.5, 0.5, 0.5], ["Zr", "2g", 0, 0, 0.3024], ["Ru", "2h", 0.5, 0.5, 0.1512]], "relaxed_in": "r²SCAN", "starting_structure": "a calculated one, made by putting other elements into a structure from the Materials Project or the Crystallography Open Database and relaxing it with the learned potential PET-OMat"}, "ground_state": {"method": "r²SCAN", "program": "our DFT code", "energy_above_hull_meV_per_atom": 22, "magnetic_order": "none"}, "run_times": {"this_property": ["Our DFT code, r²SCAN single point with Bader charges (6 atoms, 726 k-points): 12 s on 4 vCPUs (AMD EPYC)."]}}